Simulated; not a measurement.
{"formula": "LiTaO3", "space_group": "R3c", "property": "a dopant's or impurity's charge states, levels and formation energy", "of": {"defect": "W on Ta's site"}, "series": ["Guests on Ta's site in LiTaO3 (R3c)", "W on Ta's site in different crystals"], "results": {"r²SCAN": {"method": {"name": "r²SCAN supercell at one k-point, searched from several starting structures in PBEsol, corrected for its size, and set against HSE06's band edges, with the energies of the states that are stable or nearly so from a larger supercell of 190 atoms", "program": "VASP 6.6.1 for the supercells and the alignment of the band edges, and our DFT code for the host's permittivities, gap in HSE06 and competing phases, with our own scripts for the search, the relaxations and the size correction", "known_error": "As it's run here, against 33 measured levels of 4d and 5d metals on a site (21 in Si or Ge), this method was 0.18 eV off on average, or 14% of the gap (35% at worst), and mostly too high, where guessing mid-gap is 26% off. Any that it didn't find in the gap (5) count as at its edge. That passed our mark. The tests of the method as it's run here weren't blind: the calculation, and our rules for which values count, were refined after results on those cases had been seen, though nothing was fitted to them. Formation energies were checked only for 8 interstitial 3d metals in Si, and were 0.43 eV (16%) from measured ones on average, and mostly too low.", "formation_energies": "They are VASP's, all lowered by 0.29 eV, which is our DFT code's difference from it on single points at a charge of +1, each with its own elements. That is because VASP's PAW files here are lighter. At a charge of −2 the shifted energy still lies about 0.25 eV below our DFT code's."}, "values": {"host_band_gap_in_HSE06_eV": 5.44, "stable_charges": [1, 0, -1, -2], "further_charges_may_be_stable": true, "transition_levels": [{"charges": "+1/0", "above_valence_band_eV": 4.2, "below_conduction_band_eV": 1.24}, {"charges": "0/-1", "above_valence_band_eV": 4.44, "below_conduction_band_eV": 1.0}, {"charges": "-1/-2", "above_valence_band_eV": 4.67, "below_conduction_band_eV": 0.77}], "formation_energy_with_fermi_level_at_valence_band_top_eV": {"+1": -3.64, "0": 0.56, "-1": 5.0, "-2": 9.66}, "formation_energy_with_fermi_level_in_mid_gap_eV": -0.92, "growth_for_these_energies": {"favours_the_defect": "most", "chemical_potentials_from_elements_at_0_K_eV": {"W": 0.0, "Ta": -3.1}, "in_equilibrium_with": ["solid WO₂ from the Materials Project", "solid Li₂WO₄ from the Materials Project"]}, "unpaired_electrons": {"+1": 0, "0": 1, "-1": 2, "-2": 3}, "capture_of_a_carrier": {"charge_before": 0, "captures": "hole", "zero_phonon_line_eV": 4.2, "relaxation_energy_eV": 1.0, "mean_phonon_energy_meV": 90, "huang_rhys_factor": 11.1, "classical_barrier_to_nonradiative_capture_eV": 2.55, "emission_peak_if_radiative_eV": 3.2, "emission_width_at_300_K_eV": 0.73}}, "bader_charges": {"method": "Bader's partition of r²SCAN's density in our DFT code, on VASP's structures and spins, in units of e. They are usually much smaller than formal charges.", "by_the_cell's_charge": {"+1": {"guest": 3.18, "atom_that_it_replaces": 3.05, "nearest_neighbours": [{"element": "O", "count": 6, "mean_charge": -1.25, "in_the_perfect_crystal": -1.32}]}, "0": {"guest": 2.89, "atom_that_it_replaces": 3.05, "nearest_neighbours": [{"element": "O", "count": 6, "mean_charge": -1.28, "in_the_perfect_crystal": -1.32}]}, "−1": {"guest": 2.59, "atom_that_it_replaces": 3.05, "nearest_neighbours": [{"element": "O", "count": 6, "mean_charge": -1.3, "in_the_perfect_crystal": -1.32}]}, "−2": {"guest": 2.33, "atom_that_it_replaces": 3.05, "nearest_neighbours": [{"element": "O", "count": 6, "mean_charge": -1.31, "in_the_perfect_crystal": -1.32}]}}}, "second_code": {"method": "Our DFT code repeated the stable states in r²SCAN as single points on VASP's structures and spins, with its own PAW files and its own energies of the elements. It then searched each for a lower electronic state, with the spin free and the atoms held. The structures, the band edges, any change in a larger supercell and any hydrogen-like estimate are taken from the first calculation, so those aren't checked.", "levels_above_valence_band": {"(+1/0)": {"VASP_eV": 4.2, "dft_eV": 4.29, "difference_as_percent_of_the_gap": 1.8}, "(0/−1)": {"VASP_eV": 4.44, "dft_eV": 4.52, "difference_as_percent_of_the_gap": 1.5}, "(−1/−2)": {"VASP_eV": 4.67, "dft_eV": 4.74, "difference_as_percent_of_the_gap": 1.4}}, "formation_energy_from_the_elements_in_mid_gap": {"dft_eV": 2.18, "difference_as_percent": -11.7}, "search_by_charge": {"+1": "It found no state more than 0.05 eV lower.", "0": "It found no state more than 0.05 eV lower.", "−1": "It found no state more than 0.05 eV lower.", "−2": "It found no state more than 0.05 eV lower."}}, "g0w0": {"method": "Our DFT code ran G₀W₀ from r²SCAN, without spin–orbit coupling, on the host's own cell, with a k-mesh of 3×3×3, and on the defect's closed shells, with the supercell's 80 sites and one k-point. A closed shell's quasiparticle gives the level with the atoms held, and our own code corrects that for the cell's size, taking its charge as a point. VASP's energy of the relaxation that follows is added where an electron leaves, and subtracted where one arrives. A level that takes several electrons at once is the mean of its steps. These levels weren't converged in the cell's size or checked against measurements, and a d or f level can depend strongly on the functional from which G₀W₀ starts.", "host's_gap_eV": 5.8, "levels": {"(+1/0)": {"r²SCAN's_level_as_percent_of_HSE06's_gap": 77, "G₀W₀'s_level_above_its_valence_band_eV": 4.4, "as_percent_of_its_gap": 76, "steps": [{"from_charge": 1, "to_charge": 0, "G₀W₀'s_level_with_the_atoms_held_eV": 5.15, "r²SCAN's_relaxation_energy_eV": 0.76, "change_in_a_larger_supercell_eV": 0.01}]}}}}, "HSE06": {"method": {"name": "HSE06 supercell at one k-point, with the atoms relaxed from where r²SCAN left them after a search in PBEsol, and corrected for its size, with r²SCAN's changes of energy in a larger supercell of 190 atoms", "program": "Our DFT code, after the semilocal runs in VASP 6.6.1, with our own scripts for the search, the relaxations and the size correction", "known_error": "As it's run here, against 33 measured levels of 4d and 5d metals on a site (21 in Si or Ge), this method was 0.12 eV off on average, or 10% of the gap (32% at worst), and mostly too high, where guessing mid-gap is 26% off. Any that it didn't find in the gap (6) count as at its edge. That passed our mark. The tests of the method as it's run here weren't blind: the calculation, and our rules for which values count, were refined after results on those cases had been seen, though nothing was fitted to them."}, "values": {"host_band_gap_eV": 5.43, "stable_charges": null, "transition_levels": [{"charges": "+1/0", "above_valence_band_eV": 4.22, "below_conduction_band_eV": 1.2}, {"charges": "0/-1", "above_valence_band_eV": 4.5, "below_conduction_band_eV": 0.92}, {"charges": "-1/-2", "above_valence_band_eV": 4.8, "below_conduction_band_eV": 0.62}, {"charges": "-2/-3", "above_valence_band_eV": null, "below_conduction_band_eV": null}], "capture_of_a_carrier": {"charge_before": 0, "captures": "hole", "zero_phonon_line_eV": 4.22, "relaxation_energy_eV": 1.03, "mean_phonon_energy_meV": 91, "huang_rhys_factor": 11.4, "classical_barrier_to_nonradiative_capture_eV": 2.48, "emission_peak_if_radiative_eV": 3.2, "emission_width_at_300_K_eV": 0.74}}}, "DD-RSH-CAM": {"method": {"name": "DD-RSH-CAM supercell at one k-point, with the atoms relaxed from where r²SCAN left them after a search in PBEsol, and corrected for its size, with r²SCAN's changes of energy in a larger supercell of 190 atoms", "program": "Our DFT code, after the semilocal runs in VASP 6.6.1, with our own scripts for the search, the relaxations and the size correction", "known_error": "As it's run here, against 31 measured levels of 4d and 5d metals on a site (21 in Si or Ge), this method was 0.17 eV off on average, or 13% of the gap (32% at worst), and mostly too high, where guessing mid-gap is 25% off. Any that it didn't find in the gap (6) count as at its edge. That passed our mark. It gave no value for 2 more. The tests of the method as it's run here weren't blind: the calculation, and our rules for which values count, were refined after results on those cases had been seen, though nothing was fitted to them."}, "values": {"stable_charges": null, "transition_levels": null}}}, "formation_energy_from_the_elements_in_mid_gap": {"about": "The guest comes from its element at 0 K, and any atom that it replaces returns to its own, so no compound limits their chemical potentials. The Fermi level is in the middle of HSE06's gap, and each method has its own lowest charge there. The elements have r²SCAN's structures and magnetic orders in each method, but for weak moments and moves worth under 0.05 eV, and any change that r²SCAN found in a larger supercell is added in each. Unless it's noted otherwise, the r²SCAN and rev-vdW-DF2 values are VASP's, shifted by our DFT code's difference from it on single points in r²SCAN. The HSE06 value comes from the same code and supercells as its levels, with no dispersion forces. The rev-vdW-DF2 value comes from single points in VASP on r²SCAN's structures and spins, at each charge within 0.5 eV of the lowest in r²SCAN. HSE06's and rev-vdW-DF2's formation energies haven't been checked against measurements. HSE06's value rests on elemental Ta and W, and a hybrid is poorly suited to a metal with partly filled d bands. The shift of VASP's values is 0.29 eV downwards.", "r²SCAN": {"program": "VASP, shifted towards our DFT code", "charge": 1, "energy_eV": 2.18}, "HSE06": {"program": "our DFT code", "charge": 1, "energy_eV": 2.34, "by_charge_with_fermi_level_at_valence_band_top_eV": {"+1": -0.37, "0": 3.85, "−1": 8.36, "−2": 13.16}}, "rev-vdW-DF2": {"program": "VASP, shifted towards our DFT code", "charge": 1, "energy_eV": 1.97}, "agreement": {"on_the_sign": "they agree", "spread_eV": 0.37, "spread_as_percent_of_the_mean_size": 17}}, "explaining_quantities": {"about": "These are for the first supercell, and the charges that came out stable, except those whose energy is only an estimate. Each functional relaxes from the last one's structure, and stops once it's predicted to gain under 8 meV more (16 in r²SCAN, after its first step), so distances may be a few hundredths of an Å off its own minimum, or still the last one's. One k-point can split bonds that should be equal, by as much as 6% for a soft centre in a narrow gap, and so a splitting of that size doesn't show a real distortion. A guest's move off its site may be false too. Orbitals are Kohn–Sham ones at the supercell's one k-point, which misses the band edges, and count from that functional's own valence-band top with no correction for the cell's charge, so they aren't transition levels. The nearest atoms needn't all be bonded.", "host_band_edges_on_r²SCAN's_structure_with_the_mean_potentials_aligned": {"r²SCAN": {"valence_band_top_eV": 0.0, "conduction_band_bottom_eV": 4.33}, "HSE06": {"valence_band_top_eV": -0.72, "conduction_band_bottom_eV": 4.71}}, "host_static_permittivity_in_r²SCAN_principal_values": [34.2, 39.5, 39.5], "r²SCAN": {"moments_and_shares": "within VASP's atomic spheres", "nearest_atoms_of_the_replaced_atom_Å": {"O": [1.92, 1.92, 1.92, 2.06, 2.07, 2.07]}, "by_charge": {"+1": {"no_atom_moved_in_this_functional": true, "nearest_atoms_Å": {"O": [1.84, 1.85, 1.85, 2.02, 2.02, 2.02]}, "guest_off_its_site_Å": 0.0, "largest_move_of_a_host_atom_Å": 0.07, "the_cell's_moment_μB": 0, "highest_filled_orbital": {"eV": -0.04, "percent_on_the_guest": 0}, "lowest_empty_orbital": {"eV": 3.72, "percent_on_the_guest": 60}}, "0": {"nearest_atoms_Å": {"O": [1.85, 1.95, 1.95, 2.02, 2.02, 2.03]}, "guest_off_its_site_Å": 0.05, "largest_move_of_a_host_atom_Å": 0.07, "the_cell's_moment_μB": 1, "moment_on_the_guest_μB": 0.74, "highest_filled_orbital": {"eV": 3.17, "percent_on_the_guest": 65}, "lowest_empty_orbital": {"eV": 3.87, "percent_on_the_guest": 63}}, "-1": {"nearest_atoms_Å": {"O": [1.95, 1.95, 2.02, 2.02, 2.04, 2.04]}, "guest_off_its_site_Å": 0.06, "largest_move_of_a_host_atom_Å": 0.09, "the_cell's_moment_μB": 2, "moment_on_the_guest_μB": 1.44, "highest_filled_orbital": {"eV": 3.43, "percent_on_the_guest": 66}, "lowest_empty_orbital": {"eV": 4.03, "percent_on_the_guest": 62}}, "-2": {"nearest_atoms_Å": {"O": [2.01, 2.02, 2.03, 2.03, 2.04, 2.05]}, "guest_off_its_site_Å": 0.08, "largest_move_of_a_host_atom_Å": 0.09, "the_cell's_moment_μB": 3, "moment_on_the_guest_μB": 2.0, "highest_filled_orbital": {"eV": 3.76, "percent_on_the_guest": 63}, "lowest_empty_orbital": {"eV": 4.37, "percent_on_the_guest": 0}}}}, "HSE06": {"moments_and_shares": "Hirshfeld's and Voronoi's, in our DFT code", "nearest_atoms_of_the_replaced_atom_Å": {"O": [1.91, 1.91, 1.91, 2.06, 2.06, 2.07]}, "by_charge": {"+1": {"is_settled": false, "nearest_atoms_Å": {"O": [1.82, 1.82, 1.83, 2.01, 2.01, 2.01]}, "guest_off_its_site_Å": 0.01, "largest_move_of_a_host_atom_Å": 0.09, "the_cell's_moment_μB": 0, "highest_filled_orbital": {"eV": -0.03, "percent_on_the_guest": 0}, "lowest_empty_orbital": {"eV": 5.11, "percent_on_the_guest": 39}}, "0": {"is_settled": false, "nearest_atoms_Å": {"O": [1.83, 1.94, 1.94, 2.01, 2.03, 2.04]}, "guest_off_its_site_Å": 0.04, "largest_move_of_a_host_atom_Å": 0.07, "the_cell's_moment_μB": 1, "moment_on_the_guest_μB": 0.69, "highest_filled_orbital": {"eV": 3.46, "percent_on_the_guest": 53}, "lowest_empty_orbital": {"eV": 5.25, "percent_on_the_guest": 42}}, "-1": {"is_settled": false, "nearest_atoms_Å": {"O": [1.96, 1.96, 2.03, 2.04, 2.04, 2.06]}, "guest_off_its_site_Å": 0.07, "largest_move_of_a_host_atom_Å": 0.09, "the_cell's_moment_μB": 2, "moment_on_the_guest_μB": 1.39, "highest_filled_orbital": {"eV": 3.69, "percent_on_the_guest": 55}, "lowest_empty_orbital": {"eV": 5.37, "percent_on_the_guest": 42}}, "-2": {"is_settled": false, "nearest_atoms_Å": {"O": [2.04, 2.05, 2.05, 2.05, 2.06, 2.06]}, "guest_off_its_site_Å": 0.1, "largest_move_of_a_host_atom_Å": 0.09, "the_cell's_moment_μB": 3, "moment_on_the_guest_μB": 2.03, "highest_filled_orbital": {"eV": 4.18, "percent_on_the_guest": 52}, "lowest_empty_orbital": {"eV": 5.53, "percent_on_the_guest": 0}}, "-3": {"is_settled": false, "nearest_atoms_Å": {"O": [2.04, 2.04, 2.05, 2.06, 2.06, 2.07]}, "guest_off_its_site_Å": 0.1, "largest_move_of_a_host_atom_Å": 0.09, "the_cell's_moment_μB": 2, "moment_on_the_guest_μB": 2.04, "highest_filled_orbital": {"eV": 4.87, "percent_on_the_guest": 0}, "lowest_empty_orbital": {"eV": 5.57, "percent_on_the_guest": 0}}}}, "DD-RSH-CAM": {"moments_and_shares": "Hirshfeld's and Voronoi's, in our DFT code", "nearest_atoms_of_the_replaced_atom_Å": {"O": [1.9, 1.9, 1.91, 2.06, 2.06, 2.06]}, "by_charge": {"+1": {"is_settled": false, "nearest_atoms_Å": {"O": [1.82, 1.82, 1.82, 2.01, 2.01, 2.01]}, "guest_off_its_site_Å": 0.01, "largest_move_of_a_host_atom_Å": 0.09, "the_cell's_moment_μB": 0, "highest_filled_orbital": {"eV": -0.03, "percent_on_the_guest": 0}, "lowest_empty_orbital": {"eV": 6.18, "percent_on_the_guest": 40}}, "0": {"is_settled": false, "nearest_atoms_Å": {"O": [1.82, 1.94, 1.94, 2.0, 2.02, 2.03]}, "guest_off_its_site_Å": 0.05, "largest_move_of_a_host_atom_Å": 0.08, "the_cell's_moment_μB": 1, "moment_on_the_guest_μB": 0.73, "highest_filled_orbital": {"eV": 3.39, "percent_on_the_guest": 54}, "lowest_empty_orbital": {"eV": 6.36, "percent_on_the_guest": 42}}, "-1": {"is_settled": false, "nearest_atoms_Å": {"O": [1.96, 1.96, 2.03, 2.04, 2.04, 2.06]}, "guest_off_its_site_Å": 0.07, "largest_move_of_a_host_atom_Å": 0.1, "the_cell's_moment_μB": 2, "moment_on_the_guest_μB": 1.46, "highest_filled_orbital": {"eV": 3.76, "percent_on_the_guest": 57}, "lowest_empty_orbital": {"eV": 6.53, "percent_on_the_guest": 41}}, "-2": {"is_settled": false, "nearest_atoms_Å": {"O": [2.05, 2.05, 2.06, 2.06, 2.06, 2.07]}, "guest_off_its_site_Å": 0.1, "largest_move_of_a_host_atom_Å": 0.1, "the_cell's_moment_μB": 3, "moment_on_the_guest_μB": 2.15, "highest_filled_orbital": {"eV": 4.35, "percent_on_the_guest": 56}, "lowest_empty_orbital": {"eV": 6.65, "percent_on_the_guest": 0}}, "-3": {"is_settled": false, "nearest_atoms_Å": {"O": [2.06, 2.06, 2.06, 2.07, 2.07, 2.07]}, "guest_off_its_site_Å": 0.09, "largest_move_of_a_host_atom_Å": 0.11, "the_cell's_moment_μB": 2, "moment_on_the_guest_μB": 2.18, "highest_filled_orbital": {"eV": 5.41, "percent_on_the_guest": 0}, "lowest_empty_orbital": {"eV": 6.71, "percent_on_the_guest": 0}}}}}, "structure": {"host": {"relaxed_in": "r²SCAN", "relaxed_by": "our DFT code", "cell": {"a": 5.137, "c": 13.801}, "sites": [["Li", "6a", 0, 0, 0], ["Ta", "6a", 0, 0, 0.2171], ["O", "18b", 0.0471, 0.3436, 0.286]], "starting_structure": "a measured one from the Crystallography Open Database"}, "defect_in_r²SCAN": {"supercell_vectors_Å": [[5.137, -8.898, 0.0], [-5.137, -8.898, 0.0], [-5.137, -2.966, -9.201]], "the_16_nearest_atoms_from_the_guest_by_charge_Å": {"+1": [["O", -0.97, -1.27, 0.93], ["O", -0.61, 1.47, 0.93], ["O", 1.58, -0.2, 0.94], ["O", -1.53, 0.18, -1.31], ["O", 0.62, -1.41, -1.31], ["O", 0.92, 1.24, -1.31], ["Li", 0.0, 0.01, -3.01], ["Li", -2.57, -1.49, -0.71], ["Li", 2.57, -1.49, -0.71], ["Li", 0.01, 2.97, -0.7], ["Li", 0.0, -2.98, 1.62], ["Li", 2.58, 1.5, 1.63], ["Li", -2.59, 1.5, 1.64], ["O", 1.93, -2.91, 0.95], ["O", 1.56, 3.12, 0.95], ["O", -3.49, -0.21, 0.96]], "0": [["O", 1.55, -0.22, 0.97], ["O", -0.68, 1.52, 1.01], ["O", -1.05, -1.28, 1.03], ["O", -1.56, 0.17, -1.27], ["O", 0.9, 1.26, -1.3], ["O", 0.57, -1.48, -1.27], ["Li", -0.02, -0.02, -2.96], ["Li", 2.52, -1.5, -0.68], ["Li", -0.02, 2.96, -0.64], ["Li", -2.58, -1.5, -0.66], ["Li", -0.04, -2.95, 1.62], ["Li", 2.54, 1.5, 1.66], ["Li", -2.61, 1.46, 1.67], ["O", 1.89, -2.92, 0.98], ["O", 1.53, 3.12, 1.0], ["O", -3.54, -0.22, 1.01]], "-1": [["O", 1.64, -0.2, 1.03], ["O", -1.05, -1.27, 1.06], ["O", -0.65, 1.56, 1.1], ["O", 0.91, 1.27, -1.28], ["O", -1.6, 0.22, -1.24], ["O", 0.6, -1.49, -1.26], ["Li", -0.02, 0.01, -2.93], ["Li", 2.52, -1.47, -0.62], ["Li", -0.02, 2.96, -0.61], ["Li", -2.57, -1.46, -0.65], ["Li", -0.01, -2.93, 1.64], ["Li", 2.53, 1.52, 1.67], ["Li", -2.58, 1.49, 1.67], ["O", 1.9, -2.92, 1.02], ["O", 1.55, 3.16, 1.03], ["O", -3.53, -0.18, 1.03]], "-2": [["O", -0.61, 1.55, 1.12], ["O", -1.05, -1.32, 1.11], ["O", 0.6, -1.5, -1.23], ["O", 1.69, -0.24, 1.11], ["O", 0.98, 1.28, -1.25], ["O", -1.61, 0.21, -1.25], ["Li", 0.0, 0.01, -2.88], ["Li", 2.53, -1.46, -0.57], ["Li", -2.53, -1.47, -0.6], ["Li", 0.01, 2.94, -0.59], ["Li", 0.02, -2.93, 1.68], ["Li", -2.54, 1.46, 1.69], ["Li", 2.54, 1.49, 1.68], ["O", 1.93, -2.94, 1.05], ["O", 1.58, 3.15, 1.06], ["O", -3.52, -0.19, 1.07]]}}}, "notes": {"on all the methods": ["Charges from +1 to −3 were calculated, in a supercell of 80 atoms whose images lie 10.3 Å apart. There, at one mean-value k-point, away from Γ, VASP relaxed 41 defect structures with PBEsol, and then, with r²SCAN, the best at each charge that the defect held. A relaxation stops, often at its first step in the second functional, once it is predicted to gain under 4 meV more in the first or 8 meV in the second (16 after its first step), and that gain is counted. One that runs out of steps may have up to 50 meV left. The size correction (after Kumagai and Oba) uses a static permittivity of 34 to 39 by axis. Of the structures in PBEsol, 16 began from random distortions, at charges of +1, 0, −1 and −2. Where PBEsol left other forms near the best there, the lowest few were relaxed in r²SCAN too. That stage found no clearly lower state that is counted.", "Every value leaves out spin–orbit coupling, which in r²SCAN narrows the host's gap by 0.12 eV (3%). It is strong in the 5d shell of W, so any level or spin that involves that shell is less sure.", "The host was relaxed with its symmetry kept. On a coarser k-mesh that both codes took, VASP's gap with the supercell's PAW files differs from our DFT code's in HSE06 by −0.098 eV (−1.8%), and in DD-RSH-CAM by −0.198 eV (−3.0%). The conduction-band bottom is set by our DFT code's gap, so depths below it from VASP's cells would change by as much against VASP's own.", "DD-RSH-CAM's share of exact exchange comes from the electronic permittivity in r²SCAN, and wasn't made self-consistent. Fitted to the screening in the random-phase approximation on r²SCAN's bands, its inverse range is 1.42 Å⁻¹.", "The search can still miss a lower structure. In 91 settled defects of a random sample, twelve further random starting structures at each charge that they held lowered the least energy at some Fermi level by over 0.1 eV in 11, in r²SCAN's first supercell. The median of those falls was 0.4 eV (17% of the gap), and the largest 1.9 eV. Counting unstable charges too, 27 of 424 states fell by over 0.1 eV. This record's values include no such further random structures.", "To scale any error here, 0.1 eV is 1.8% of this crystal's gap in HSE06. The tests and other runs of ours that the methods' notes cite mostly used earlier builds of the programs."], "on r²SCAN": ["At a charge of −3, HSE06's search found another spin lower, by up to 1.13 eV. That may not have been run or counted in r²SCAN, so its energy there may be too high, and a level wrong or missing.", "Aligned by the mean electrostatic potential, HSE06's valence-band top lies 0.72 eV below r²SCAN's, and its conduction-band bottom 0.38 eV above r²SCAN's, whose gap is 4.33 eV with the supercell's settings. Unless it is said below, a deep level stays put while those edges move, so its depth changes by that edge's shift.", "With r²SCAN, VASP also relaxed the states that are stable or nearly so in a larger supercell, of 190 atoms whose images lie 13.7 Å apart, and corrected them likewise. That changed their energies by 0.00 eV at +1, +0.01 eV at 0, +0.01 eV at −1 and −0.06 eV at −2. The results include those changes, while the structures and the relaxation that follows a capture are the first cell's. Any other charge takes the change of the nearest one that was repeated. Counting from the valence-band top, the first cell alone gave (+1/0) at 4.19 eV; (0/−1) at 4.44 eV; (−1/−2) at 4.74 eV.", "At a charge of +1, it has 6 O at 1.84 to 2.02 Å, where Ta had 6 O at 1.91 to 2.07 Å. At a charge of 0, with one unpaired electron and 74% of the atoms' spin on one W, it has 6 O at 1.85 to 2.03 Å, where Ta had 6 O at 1.91 to 2.07 Å. At a charge of −1, with two unpaired electrons and 76% of the atoms' spin on one W, it has 6 O at 1.95 to 2.04 Å, where Ta had 6 O at 1.91 to 2.07 Å. At a charge of −2, with three unpaired electrons and 70% of the atoms' spin on one W, it has 6 O at 2.01 to 2.05 Å, where Ta had 6 O at 1.91 to 2.07 Å.", "At a charge of 0 the defect can capture a hole from the valence-band top, which frees 4.20 eV. The atoms then move, by 1.8 amu^½ Å in mass-weighted distance, and give 1.00 eV to phonons, so the emission peaks at 3.20 eV. Of that relaxation, 0.40 eV is the correction for the cell's size, mostly for the ions' polarisation beyond it. The motion and its forces are only those within the cell. By the forces that set off that motion, the phonons' mean energy is 90 meV, and so the Huang–Rhys factor is 11. That makes the band 0.71 eV wide at half its height in the cold, and 0.73 eV at 300 K. The two states' parabolas cross 2.6 eV up, which is the classical barrier to capture without light. Any error in HSE06's gap passes into these energies. Stiff modes rule the phonons' mean energy, so the Huang–Rhys factor is a lower bound. This isn't the light of a transition within W's own d or f shells, which wasn't calculated. The hole is taken from its band's edge, though by this method it first traps itself in this crystal, by 0.79 eV, which would lower the zero-phonon line by as much. In our tests of an earlier version of this method in GaN, emission peaks were 0.15 to 0.9 eV too low, or 4 to 26% of its gap.", "Where W has a partly filled d or f shell, its levels are less sure, since r²SCAN misplaces such a shell. At a charge of −3 a state with four unpaired electrons lay lowest in PBEsol, but had some of its charge in a band. So the one that was kept, with no unpaired electrons, may be an excited state, and that charge more stable than it seems.", "No formation energy is given at a charge of −3, where the spin that lay lowest in PBEsol had some of its charge in a band, so that the one that was kept may be an excited state.", "O₂ is taken as no richer than at 1000 K and 1 bar, and all else is at 0 K. With the Fermi level less than 3.64 eV above the valence-band top, or less than 0.61 eV below the conduction-band bottom, its energy is below zero, so it would form until it had pushed the Fermi level back.", "The charge −1 is stable by only 0.11 eV, which is within this method's error, so it may not be stable at all. In such a compound of Ta, HSE06's gap may be too wide as well as too narrow, and the levels' depths err with it. The edges' error also passes into the formation energies of charged states, and of those with a shallow or localised carrier.", "The chemical potentials rest on energies at 0 K in r²SCAN, by our DFT code, of the elements, the host and any competing phases, each relaxed within its symmetry and searched for lower magnetic states in small cells. Those phases were picked from lists of known and predicted crystals by earlier calculations and learned potentials' estimates, so one may have been missed. Unmeasured cells that seem to be only the host with a little of the guest weren't counted.", "The formation energy depends only on the difference between the two chemical potentials, and other pairs may give the same.", "Only the nearest neighbours are listed, so longer bonds may be left out."], "on HSE06": ["Our DFT code then relaxed the perfect cell and six of the defect's structures in HSE06, on the same lattice. The perfect cell's atoms moved by up to 0.02 Å, which gained 0.08 eV, and the defect's structures were given the same moves beforehand. The valence-band top and the gap of 5.43 eV are HSE06's by our DFT code for the crystal's own cell, whose atoms were relaxed likewise, but on a k-mesh and with its symmetry kept. That narrowed the gap by 0.01 eV.", "A carrier is widely spread in the hybrid. Such an electron's level is less sure, and for interstitial 3d metals in Si has come out too shallow. The levels beside a charge of −3 aren't settled.", "At each structure's end our DFT code searched for a lower electronic state, with the net spin free. The atoms were held in that search, so it can miss a state that is lower only once they have moved. At a charge of −3 the state that counts is that search's, with two unpaired electrons, and lies 1.13 eV below the state with no net spin from which the search began, which is part of its gain on relaxing.", "With r²SCAN, VASP also relaxed the states that are stable or nearly so in a larger supercell, of 190 atoms whose images lie 13.7 Å apart, and corrected them likewise. That changed their energies by 0.00 eV at +1, +0.01 eV at 0, +0.01 eV at −1 and −0.06 eV at −2. HSE06 wasn't run in that cell, and its energies at those charges are given the same changes. Any other charge takes the change of the nearest one that was repeated.", "As the Fermi level rises through the gap, the defect's charge seems to go from +1 to 0, then −1, then −2, then −3. (+1/0) lies 4.22 eV above the valence-band top and 1.20 eV below the conduction-band bottom. (0/−1) lies 4.50 eV above the valence-band top and 0.92 eV below the conduction-band bottom. (−1/−2) lies 4.80 eV above the valence-band top and 0.62 eV below the conduction-band bottom. (−2/−3) isn't settled, and came out 5.30 eV above the valence-band top and 0.12 eV below the conduction-band bottom.", "Counting from the valence-band top, the study from r²SCAN's energies, in HSE06's gap of 5.44 eV on r²SCAN's structure, has (+1/0) at 4.20 eV; (0/−1) at 4.44 eV; (−1/−2) at 4.67 eV.", "At a charge of +1, it has 6 O at 1.82 to 2.01 Å, where Ta had 6 O at 1.90 to 2.07 Å. At a charge of 0, with one unpaired electron and 68% of the atoms' spin on one W, it has 6 O at 1.83 to 2.04 Å, where Ta had 6 O at 1.90 to 2.07 Å. At a charge of −1, with two unpaired electrons and 70% of the atoms' spin on one W, it has 6 O at 1.96 to 2.06 Å, where Ta had 6 O at 1.90 to 2.07 Å. At a charge of −2, with three unpaired electrons and 68% of the atoms' spin on one W, it has 6 O at 2.05 Å, where Ta had 6 O at 1.90 to 2.07 Å. At a charge of −3, with two unpaired electrons and 56% of the atoms' spin on one W, it has 6 O at 2.05 Å, where Ta had 6 O at 1.90 to 2.07 Å.", "The defect's own relaxation in HSE06 gained 0.01 eV at +1, 0.01 eV at 0, 0.03 eV at −1, 0.07 eV at −2 and 1.26 eV at −3. At a charge of −3 a carrier has a wide orbital, which in so small a cell gains up to 0.16 eV too much by exchange with itself, so it may be bound that much less.", "At a charge of 0 the defect can capture a hole from the valence-band top, which frees 4.22 eV. The atoms then move, by 1.9 amu^½ Å in mass-weighted distance, and give 1.03 eV to phonons, so the emission peaks at 3.20 eV. Of that relaxation, 0.41 eV is the correction for the cell's size, mostly for the ions' polarisation beyond it. The motion and its forces are only those within the cell. By the forces that set off that motion, the phonons' mean energy is 91 meV, and so the Huang–Rhys factor is 11. That makes the band 0.72 eV wide at half its height in the cold, and 0.74 eV at 300 K. The two states' parabolas cross 2.5 eV up, which is the classical barrier to capture without light. Any error in HSE06's gap passes into these energies. Stiff modes rule the phonons' mean energy, so the Huang–Rhys factor is a lower bound. This isn't the light of a transition within W's own d or f shells, which wasn't calculated. This hybrid's light, as it's calculated here, wasn't checked against measurement.", "Where W has a partly filled d or f shell, its levels are less sure, since its starting structures and spins come from semilocal functionals, and a hybrid too can misplace such a shell. That near the conduction-band bottom, and at so high a charge, (−2/−3) may not lie in the gap at all, given the error of the correction for the cell's size.", "These further numbers aren't settled. Another state at a charge of −3 isn't counted, since a carrier is held only weakly or loosely, and a distortion that wasn't calculated might trap it. If it is counted, then by HSE06's own states, at +1, 0, −1, −2 and −3, (−2/−3) lies 0.13 eV below the conduction-band bottom. The energy of so spread an electron depends on the cell. At its one k-point, the perfect crystal's lowest empty level lies 0.20 eV above the conduction-band bottom, and the electron gains up to 0.16 eV by exchange with itself.", "In such a compound of Ta, HSE06's gap may be too wide as well as too narrow, and the levels' depths err with it.", "Only the nearest neighbours are listed, so longer bonds may be left out."], "on DD-RSH-CAM": ["Our DFT code then relaxed the perfect cell and six of the defect's structures in DD-RSH-CAM, on the same lattice. The perfect cell's atoms moved by up to 0.04 Å, which gained 0.30 eV, and the defect's structures were given the same moves beforehand. The valence-band top and the gap of 6.54 eV are DD-RSH-CAM's by our DFT code for the crystal's own cell, whose atoms were relaxed likewise, but on a k-mesh and with its symmetry kept. That narrowed the gap by 0.01 eV. DD-RSH-CAM's share of exact exchange falls from 100% at short range to 22% at long range, which is the inverse of the crystal's electronic permittivity, and is half way between at 0.3 Å. Where a band edge is made of d levels whose shell isn't full, DD-RSH-CAM's gap can be far too wide: by 1 to 3 eV in the monoxides from MnO to NiO (Liu et al., 2020, J. Phys.: Condens. Matter 32, 015502). In our tests it is 0.7 eV too wide in TiO₂, whose shell is empty, and in LiCoO₂, whose cobalt has no moment, it is 6.5 eV where HSE06 gives 4.2.", "At each structure's end our DFT code searched for a lower electronic state, with the net spin free. The atoms were held in that search, so it can miss a state that is lower only once they have moved. At a charge of −3 the state that counts is that search's, with two unpaired electrons, and lies 1.54 eV below the state with no net spin from which the search began, which is part of its gain on relaxing.", "With r²SCAN, VASP also relaxed the states that are stable or nearly so in a larger supercell, of 190 atoms whose images lie 13.7 Å apart, and corrected them likewise. That changed their energies by 0.00 eV at +1, +0.01 eV at 0, +0.01 eV at −1 and −0.06 eV at −2. DD-RSH-CAM wasn't run in that cell, and its energies at those charges are given the same changes. Any other charge takes the change of the nearest one that was repeated.", "Its levels in DD-RSH-CAM aren't settled, since at a charge of −3 a carrier has a wide orbital, which in so small a cell gains up to 0.4 eV too much by exchange with itself.", "Counting from the valence-band top, the study from r²SCAN's energies, in HSE06's gap of 5.4 eV, has (+1/0) at 4.20 eV; (0/−1) at 4.44 eV; (−1/−2) at 4.67 eV. That puts (+1/0) 1.24 eV, (0/−1) 1.00 eV and (−1/−2) 0.77 eV below HSE06's conduction-band bottom.", "These further numbers aren't settled. Another state at a charge of −3 isn't counted, since a carrier is held only weakly or loosely, and a distortion that wasn't calculated might trap it. If it is counted, then by DD-RSH-CAM's own states, at +1, 0, −1, −2 and −3, (+1/0) lies 1.72 eV below the conduction-band bottom, (0/−1) lies 1.41 eV below the conduction-band bottom, (−1/−2) lies 1.09 eV below the conduction-band bottom and (−2/−3) lies 0.44 eV below the conduction-band bottom. The energy of so spread an electron depends on the cell. At its one k-point, the perfect crystal's lowest empty level lies 0.23 eV above the conduction-band bottom, and the electron gains up to 0.41 eV by exchange with itself."]}, "run_times": ["HSE06 single point, with a search for lower states, in our DFT code, 2 runs (80 atoms): 153 to 482 s each on 8 vCPUs (AMD EPYC).", "HSE06 relaxation, with a search for lower states, in our DFT code, 7 runs (80 atoms): 239 to 5,626 s each on 8 vCPUs (AMD EPYC, Intel Xeon).", "HSE06 band edges of the host in our DFT code (10 atoms): 16 s on 16 vCPUs (AMD EPYC).", "HSE06 relaxation of the host's own cell in our DFT code (10 atoms): 72 s on 8 vCPUs (Intel Xeon).", "HSE06 band edges of the host in our DFT code (10 atoms): 183 s on 8 vCPUs (Intel Xeon).", "DD-RSH-CAM single point, with a search for lower states, in our DFT code (80 atoms): 613 s on 8 vCPUs (AMD EPYC).", "DD-RSH-CAM relaxation, with a search for lower states, in our DFT code, 7 runs (80 atoms): 610 to 7,178 s each on 8 vCPUs (AMD EPYC, Intel Xeon).", "DD-RSH-CAM band edges of the host in our DFT code (10 atoms): 32 s on 16 vCPUs (AMD EPYC).", "DD-RSH-CAM relaxation of the host's own cell in our DFT code (10 atoms): 115 s on 8 vCPUs (AMD EPYC).", "DD-RSH-CAM band edges of the host in our DFT code (10 atoms): 120 s on 8 vCPUs (AMD EPYC).", "HSE06 single point of a reference in our DFT code, 2 runs (1 atoms): 19 to 27 s each on 8 vCPUs (AMD EPYC).", "r²SCAN single point, with a search for lower states, in our DFT code, 5 runs (80 atoms): 56 to 107 s each on 8 vCPUs (AMD EPYC, Intel Xeon).", "r²SCAN single point of a reference in our DFT code, 2 runs (1 atoms): 4 s each on 8 vCPUs (AMD EPYC).", "G₀W₀ of the host in our DFT code (10 atoms): 7 s on 16 vCPUs (AMD EPYC).", "G₀W₀ of a doped supercell in our DFT code (80 atoms): 61 s on 16 vCPUs (AMD EPYC)."]}